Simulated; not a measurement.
{"formula": "AgHg2TcF6", "space_group": "P2/m", "property": "magnetic ground state among collinear orders", "method": {"name": "r²SCAN", "program": "dft", "known_error": "On oxides and halides that come out as metals without a U in our tests, it told rightly whether a magnet has a net moment or is an antiferromagnet in 25 of 44, and gave moments to 32 of 38 that have no magnetic order. Its competing phases and elements may have used any of our builds. Put on one zero, their energies agreed within 0.13 meV per atom in nine of ten, but about one magnetic run in fifty ended in another state."}, "notes": ["The moments are spins alone, and a site's is that within a sphere whose radius is about 0.4 of its atom's shortest bond. That holds only a third to three quarters of a 4d or 5d ion's spin.", "A label such as F1 counts that element's sites, in the structure's order.", "The values with spin–orbit coupling rest on a further run, with no atom moved and the spins started along c. All the others leave it out.", "The polarisation is averaged over about 0.1 eV.", "Without a U, r²SCAN can turn an insulating oxide or halide with moments into a metal.", "r²SCAN can give a metal moments that are too large, or that the real one lacks, and can choose the wrong order."], "caution": "Some of these results are doubtful; see the notes after them.", "structure": {"cell": {"a": 5.444, "b": 5.587, "c": 6.06, "beta": 99.79}, "sites": [["Ag", "1a", 0, 0, 0], ["Hg", "2m", 0.2471, 0, 0.4757], ["Tc", "1e", 0.5, 0.5, 0], ["F", "2n", 0.3236, 0.5, 0.2485], ["F", "4o", 0.2756, 0.254, 0.8562]], "relaxed_in": "r²SCAN", "starting_structure": "a calculated one from the Alexandria database"}, "values": {"magnetic_order": "ferromagnetic", "kind_of_order_is_decided_in_this_method": false, "net_moment_μB_per_formula_unit": 2.84, "magnetisation_T": 0.18, "site_moments_μB": {"Tc": 1.64, "F1": 0.08, "F2": 0.05}, "spin_polarisation_at_fermi_level_percent": 66, "with_spin_orbit": {"sizes_of_spin_moments_μB": {"Tc": 1.66}, "net_spin_moment_μB_per_formula_unit": 2.98}, "without_it_on_the_same_k_points": {"sizes_of_spin_moments_μB": {"Tc": 1.67}, "net_spin_moment_μB_per_formula_unit": 2.99}, "list_of_orders": [{"order": "spins opposed in all of the Tc–Tc pairs at 5.44 Å, all at 5.59 Å and all at 6.06 Å", "energy_meV_per_magnetic_atom": -5.1}, {"order": "spins opposed in all of the Tc–Tc pairs at 5.44 Å, all at 5.59 Å and none at 6.06 Å", "energy_meV_per_magnetic_atom": -3.9}, {"order": "spins opposed in none of the Tc–Tc pairs at 5.44 Å, none at 5.59 Å and all at 6.06 Å", "energy_meV_per_magnetic_atom": -3.5}, {"order": "spins opposed in none of the Tc–Tc pairs at 5.44 Å, all at 5.59 Å and none at 6.06 Å", "energy_meV_per_magnetic_atom": -2.8}, {"order": "parallel spins", "energy_meV_per_magnetic_atom": 0}]}, "ground_state": {"method": "r²SCAN", "program": "dft", "energy_above_hull_meV_per_atom": 0}, "notes_on_the_results": {"notes": ["By their coarse meshes of k-points, the list's energies can be several meV off.", "The crystal's relaxation began in space group Cmmm with 10 atoms in the primitive cell, and didn't keep that symmetry.", "The magnetic order is undecided, since the lowest states are too close to rank with confidence. One of them has opposed spins and no net moment, and the values are for another.", "No state is clearly lower than this one, of those found from 27 collinear starts. The list's distances and energies, per Tc, are from rougher runs with fewer k-points, on one structure close to the final one. With the full k-points, and relaxed, the order that promised the most (at −5.1 in the rougher runs) lies 0.4 meV per Tc below this state. The list leaves out further states, from −2.6 up.", "Parallel spins gain 382 meV per Tc by a distortion that changes the crystal's symmetry, to which an opposed order led."]}}